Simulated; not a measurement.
{"material": "amorphous SiO₂/largely crystalline HfO₂ with an oxide layer of 75% Ti and 25% Ho", "family": "dipole layers between amorphous silica and largely crystalline hafnia", "design": {"dopant": "Ho", "codopant": "Ti", "share": 75}, "added_cations_1e14_per_cm2": {"Ho": 1.81, "Ti": 5.44}, "method": "Learned potentials made this structure. NEP89 quenched the two films, and PET-MAD relaxed them, and then, with every mass set to 25 u, melted the middle of the stack at 5000 K, held it at 3200 K for 4.5 ps, cooled it to 1400 K in 9 ps and then to 100 K, and relaxed it. r²SCAN in our DFT code at 500 eV (PAW, Γ point, dipole correction) then relaxed it for up to 12 steps, towards 0.12 eV/Å. Atoms tagged 0 stayed where the potentials put them, and those tagged 2 moved as one body. The undoped stacks' and crystalline oxides' values were calculated beforehand in our DFT code, with the same PAW files. A threshold shift is the vacuum step of a blank, which is the same stack with a layer of HfO₂, less this stack's. The learned potential is poor for open 4f shells, so it melted Y in place of Ho, and only the DFT relaxation tells the two apart. There Ho is trivalent, with its 4f electrons held in the core, so their levels are left out of the gap.", "check_against_measurements": "This method missed its check: for six elements, differences between mean shifts were 0.32 V off, where 0.25 was allowed and predicting no change gives 0.44. That supports a large change's direction, and not its size. The other quantities are unchecked. No measured shift was compared for Ho. Measured with Ti alone, in other stacks: about +0.25 V for 1 nm of its oxide (Maeng et al., Applied Physics Letters 96, 082905, 2010).", "limits": "There is no silicon channel, gate metal or fixed charge, and the layer was put at the interface by hand. The potentials have no explicit long-range electrostatics. PET-MAD's energies favour large dipoles more than r²SCAN's do, so it probably exaggerates differences between layers. The slab's free faces can set its gap. The melt's height is fixed by an assumed volume for each oxide, which the added thickness mostly repeats.", "note": "This is one small glass. Its step scatters from glass to glass by 0.6 to 1.2 V, depending on the layer, so only the mean of many is a prediction. A state's shares are as our DFT code divides it among the atoms, and another division would give other shares.", "caution": "Some of these results are doubtful; see the notes after them.", "zero_of_the_shifts": "The blank only adds HfO₂ to HfO₂, which should shift nothing, yet its vacuum step lies 0.26 ± 0.05 V from that of the stack with no layer, for an unknown cause. So the zero of these shifts is unsure by about that much, and those from the blank were mostly more negative than the measured ones. This layer's mean shift is negative from the blank and positive from the stack with no layer, so the calculation doesn't show which way it moves a threshold.", "threshold_shift_of_all_cells_V": {"mean": -0.212, "standard_error": 0.063, "cells": 127, "mean_from_the_stack_with_no_layer": 0.057}, "r2SCAN": {"vacuum_step_hafnia_less_silica_eV": -1.903, "slab_gap_eV": 3.261, "highest_filled_state_shares": {"O": 0.93, "Si": 0.0, "Hf": 0.03, "Ti": 0.02, "Ho": 0.01}, "lowest_empty_state_shares": {"O": 0.21, "Si": 0.0, "Hf": 0.06, "Ti": 0.73, "Ho": 0.0}, "threshold_shift_V": 0.608, "largest_force_left_eV_per_angstrom": 0.105, "dopants": {"Ho": {"effective_coordination_number": 5.21, "oxygen_bond_angstrom": 2.271, "share_of_its_oxygens_on_Si": 0.33, "share_of_its_oxygens_on_Hf": 0.83}, "Ti": {"effective_coordination_number": 4.43, "oxygen_bond_angstrom": 1.88, "share_of_its_oxygens_on_Si": 0.54, "share_of_its_oxygens_on_Hf": 0.61}}, "Si_O_Si_bridges": 37, "oxygens_on_one_Si": 22, "O_O_bonds": 0}, "structure_from_the_learned_potentials": {"cell_angstrom": [10.5, 10.5, 29.0], "elements": "O O Si O O O O Si O O O Si O O O Si O Si Si O O O O O O O Si O Si Si O O O Si O O Si O Si O Si O O O O Si O O Si O Si O O O O Si O O Si O O Si Si O O Si Si O Si Si O O O O Hf O O O O O O O O O Hf Hf O Hf Hf O O Hf O Hf O O O Hf O Hf Hf O O O O O O Hf Hf O O O Hf Hf O O Hf O Hf O O Hf O O O Hf O O O O Hf Hf O Hf O O O Hf O O O O Hf Hf O O O O Ti O O O Ho O O Ti Ti Ho O Ti O Ti O O O Ti O", "tags": "10001001100001100100101100100110101011111001100111110011100001001111001122121112221222121112211211212121222122111212121122221221111222112111212111111111111111111111111", "positions_angstrom": [[8.569, 7.495, 10.174], [10.329, 9.98, 5.511], [3.38, 1.358, 6.214], [6.757, 5.049, 8.408], [0.499, 9.259, 10.137], [6.169, 8.656, 5.711], [4.841, 9.188, 7.893], [3.938, 6.104, 11.308], [6.214, 5.921, 15.654], [3.032, 5.545, 5.286], [8.821, 7.913, 5.587], [7.364, 7.682, 6.254], [7.902, 3.769, 6.439], [9.552, 8.979, 12.567], [3.792, 9.52, 10.29], [0.332, 0.782, 6.33], [10.494, 8.426, 7.619], [4.139, 2.089, 9.224], [10.331, 9.633, 8.709], [9.469, 2.91, 8.435], [8.865, 4.935, 10.314], [4.723, 3.605, 9.035], [5.051, 5.918, 10.15], [5.295, 0.956, 9.494], [10.488, 4.592, 6.731], [1.016, 7.548, 5.32], [9.961, 3.893, 9.71], [3.54, 8.05, 5.948], [9.413, 3.357, 6.875], [4.558, 9.592, 14.586], [8.196, 7.251, 14.383], [0.295, 0.471, 7.933], [0.034, 3.084, 10.982], [10.304, 8.426, 5.989], [9.742, 6.405, 12.354], [1.853, 0.997, 5.894], [0.352, 9.568, 11.741], [0.333, 7.688, 14.465], [4.782, 5.919, 16.442], [0.038, 9.673, 16.599], [5.408, 2.041, 14.889], [9.912, 2.078, 6.007], [6.963, 6.157, 5.951], [1.404, 5.017, 14.141], [0.768, 4.724, 9.187], [3.625, 4.202, 6.052], [1.872, 6.428, 7.452], [1.643, 8.987, 12.531], [7.76, 8.545, 9.262], [6.403, 9.086, 9.946], [5.827, 4.578, 9.695], [2.938, 2.039, 10.326], [3.558, 1.579, 7.821], [3.666, 2.724, 5.363], [6.369, 2.599, 16.078], [5.079, 9.835, 9.374], [2.753, 7.083, 10.892], [4.324, 0.111, 5.747], [2.386, 6.914, 5.968], [5.187, 4.408, 6.42], [7.48, 7.823, 7.854], [8.579, 6.263, 11.211], [4.714, 9.126, 6.292], [2.556, 3.998, 7.276], [0.459, 0.67, 11.829], [9.544, 7.594, 13.467], [6.607, 3.76, 12.702], [3.969, 2.798, 15.161], [6.7, 4.818, 6.797], [1.29, 4.928, 7.687], [7.199, 6.481, 12.062], [8.739, 9.814, 9.019], [6.429, 5.774, 23.65], [1.179, 8.528, 21.889], [3.161, 4.188, 13.808], [1.171, 5.8, 21.698], [9.988, 6.981, 19.519], [1.294, 1.291, 18.303], [1.166, 2.832, 15.97], [4.683, 8.53, 21.877], [4.682, 0.555, 21.692], [6.43, 0.524, 23.645], [1.909, 7.687, 16.495], [2.927, 5.775, 23.644], [9.932, 9.648, 22.187], [8.178, 1.811, 23.282], [1.409, 5.076, 17.656], [8.178, 7.06, 23.279], [1.184, 5.736, 19.548], [2.88, 4.604, 20.076], [8.98, 2.266, 15.75], [4.679, 1.813, 23.276], [4.678, 3.278, 21.887], [4.619, 5.684, 19.595], [6.455, 9.877, 20.056], [9.929, 8.213, 23.714], [3.022, 10.128, 20.043], [8.125, 0.538, 19.538], [6.427, 8.215, 23.701], [4.805, 0.77, 19.496], [4.679, 7.065, 23.271], [9.142, 1.601, 18.148], [6.427, 2.965, 23.711], [4.77, 7.375, 17.231], [1.175, 3.276, 21.886], [9.926, 5.771, 23.65], [8.185, 8.525, 21.889], [0.988, 6.006, 15.858], [9.924, 4.395, 22.179], [9.926, 2.963, 23.707], [4.722, 9.786, 18.077], [9.949, 4.519, 20.027], [8.265, 5.539, 19.513], [2.926, 4.396, 22.179], [3.459, 4.705, 11.932], [2.932, 8.214, 23.7], [6.288, 8.469, 18.412], [9.932, 0.522, 23.658], [8.217, 6.03, 16.184], [5.635, 4.93, 13.421], [2.927, 2.964, 23.706], [2.932, 9.647, 22.175], [8.185, 0.549, 21.701], [4.68, 5.8, 21.694], [7.688, 6.944, 18.02], [1.177, 1.811, 23.278], [2.934, 0.523, 23.643], [2.922, 7.006, 19.214], [8.147, 3.8, 13.129], [6.663, 1.71, 18.786], [3.06, 8.504, 17.868], [6.429, 4.396, 22.181], [8.176, 3.272, 21.887], [1.176, 7.062, 23.278], [8.073, 9.527, 18.146], [6.462, 4.703, 20.045], [8.177, 5.799, 21.697], [9.832, 8.485, 18.151], [9.935, 10.033, 20.018], [3.841, 2.187, 18.76], [1.175, 0.553, 21.697], [5.782, 7.29, 19.803], [6.436, 9.648, 22.176], [0.089, 1.304, 16.543], [9.688, 5.004, 15.398], [5.868, 2.427, 13.362], [3.201, 9.5, 15.55], [6.414, 3.844, 11.046], [3.319, 8.656, 11.791], [0.835, 0.412, 14.73], [4.653, 4.86, 17.689], [9.874, 7.019, 16.803], [2.882, 3.303, 17.264], [4.592, 7.144, 12.466], [4.094, 9.751, 13.059], [1.502, 2.094, 11.452], [1.274, 9.281, 15.154], [10.131, 3.448, 14.012], [1.255, 9.04, 18.686], [1.269, 0.144, 19.65], [5.354, 0.434, 15.064], [7.791, 2.628, 17.201], [1.878, 2.734, 13.069], [3.506, 5.54, 15.497], [8.1, 4.412, 17.663], [6.166, 6.765, 13.577], [5.547, 8.282, 14.598]]}, "structure_after_r2SCAN": {"cell_angstrom": [10.5, 10.5, 29.0], "elements": "O O Si O O O O Si O O O Si O O O Si O Si Si O O O O O O O Si O Si Si O O O Si O O Si O Si O Si O O O O Si O O Si O Si O O O O Si O O Si O O Si Si O O Si Si O Si Si O O O O Hf O O O O O O O O O Hf Hf O Hf Hf O O Hf O Hf O O O Hf O Hf Hf O O O O O O Hf Hf O O O Hf Hf O O Hf O Hf O O Hf O O O Hf O O O O Hf Hf O Hf O O O Hf O O O O Hf Hf O O O O Ti O O O Ho O O Ti Ti Ho O Ti O Ti O O O Ti O", "tags": "10001001100001100100101100100110101011111001100111110011100001001111001122121112221222121112211211212121222122111212121122221221111222112111212111111111111111111111111", "positions_angstrom": [[8.619, 7.526, 10.136], [10.329, 9.98, 5.511], [3.38, 1.358, 6.214], [6.757, 5.049, 8.408], [0.572, 9.245, 10.094], [6.169, 8.656, 5.711], [4.841, 9.188, 7.893], [3.952, 6.058, 11.252], [6.437, 5.804, 15.39], [3.032, 5.545, 5.286], [8.821, 7.913, 5.587], [7.364, 7.682, 6.254], [7.902, 3.769, 6.439], [9.675, 8.956, 12.501], [3.796, 9.536, 10.228], [0.332, 0.782, 6.33], [10.494, 8.426, 7.619], [4.187, 2.082, 9.194], [10.331, 9.633, 8.709], [9.469, 2.91, 8.435], [8.876, 4.946, 10.197], [4.723, 3.605, 9.035], [5.088, 5.931, 10.114], [5.348, 0.959, 9.462], [10.488, 4.592, 6.731], [1.016, 7.548, 5.32], [9.98, 3.881, 9.696], [3.54, 8.05, 5.948], [9.413, 3.357, 6.875], [4.828, 9.54, 14.427], [8.392, 7.214, 14.245], [0.295, 0.471, 7.933], [0.03, 3.137, 11.03], [10.304, 8.426, 5.989], [9.846, 6.364, 12.203], [1.853, 0.997, 5.894], [0.438, 9.594, 11.681], [0.567, 7.595, 14.242], [5.023, 5.774, 16.205], [0.322, 9.625, 16.248], [5.646, 1.969, 14.707], [9.912, 2.078, 6.007], [6.963, 6.157, 5.951], [1.623, 4.984, 13.845], [0.817, 4.672, 9.194], [3.625, 4.202, 6.052], [1.872, 6.428, 7.452], [1.763, 9.081, 12.489], [7.772, 8.559, 9.247], [6.417, 9.084, 9.949], [5.837, 4.577, 9.662], [2.988, 1.993, 10.282], [3.558, 1.579, 7.821], [3.666, 2.724, 5.363], [6.698, 2.568, 15.783], [5.114, 9.845, 9.349], [2.781, 7.072, 10.863], [4.324, 0.111, 5.747], [2.386, 6.914, 5.968], [5.187, 4.408, 6.42], [7.48, 7.823, 7.854], [8.642, 6.256, 11.109], [4.714, 9.126, 6.292], [2.556, 3.998, 7.276], [0.427, 0.693, 11.732], [9.72, 7.54, 13.333], [6.696, 3.711, 12.563], [4.213, 2.692, 15.034], [6.7, 4.818, 6.797], [1.29, 4.928, 7.687], [7.259, 6.413, 11.959], [8.748, 9.834, 9.027], [6.792, 5.724, 23.322], [1.542, 8.478, 21.561], [3.338, 4.056, 13.652], [1.534, 5.751, 21.37], [10.344, 6.944, 19.201], [1.656, 1.285, 17.951], [1.488, 2.862, 15.679], [5.046, 8.48, 21.55], [5.045, 0.505, 21.364], [6.793, 0.474, 23.317], [2.167, 7.607, 16.23], [3.29, 5.726, 23.316], [10.295, 9.598, 21.859], [8.541, 1.761, 22.954], [1.709, 5.006, 17.394], [8.541, 7.01, 22.952], [1.532, 5.71, 19.248], [3.236, 4.545, 19.749], [9.315, 2.205, 15.395], [5.042, 1.763, 22.948], [5.041, 3.229, 21.559], [4.954, 5.664, 19.27], [6.828, 9.81, 19.74], [10.292, 8.163, 23.386], [3.373, 10.068, 19.714], [8.493, 0.456, 19.197], [6.79, 8.166, 23.373], [5.174, 0.687, 19.175], [5.042, 7.015, 22.943], [9.492, 1.52, 17.797], [6.79, 2.916, 23.383], [5.051, 7.208, 17.034], [1.538, 3.226, 21.558], [10.289, 5.721, 23.322], [8.548, 8.475, 21.561], [1.249, 5.91, 15.598], [10.287, 4.345, 21.852], [10.289, 2.914, 23.379], [5.075, 9.696, 17.759], [10.299, 4.462, 19.718], [8.612, 5.464, 19.2], [3.289, 4.346, 21.852], [3.497, 4.615, 11.764], [3.296, 8.165, 23.373], [6.628, 8.387, 18.123], [10.296, 0.473, 23.33], [8.473, 5.943, 15.918], [5.645, 4.819, 13.254], [3.29, 2.915, 23.378], [3.295, 9.598, 21.848], [8.548, 0.5, 21.374], [5.043, 5.75, 21.366], [7.942, 6.814, 17.733], [1.54, 1.762, 22.95], [3.297, 0.474, 23.315], [3.224, 6.976, 18.943], [8.224, 3.847, 13.004], [7.019, 1.617, 18.45], [3.383, 8.453, 17.543], [6.792, 4.347, 21.853], [8.539, 3.222, 21.559], [1.539, 7.012, 22.95], [8.429, 9.417, 17.846], [6.805, 4.659, 19.728], [8.54, 5.75, 21.37], [10.21, 8.44, 17.813], [10.311, 10.011, 19.692], [4.169, 2.088, 18.512], [1.538, 0.503, 21.37], [6.124, 7.262, 19.546], [6.799, 9.598, 21.848], [0.45, 1.294, 16.176], [9.942, 4.941, 15.124], [6.022, 2.325, 13.155], [3.492, 9.428, 15.413], [6.5, 3.799, 10.931], [3.407, 8.635, 11.713], [1.266, 0.385, 14.473], [4.935, 4.701, 17.425], [10.137, 6.919, 16.544], [3.125, 3.228, 17.095], [4.611, 7.058, 12.44], [4.311, 9.7, 12.918], [1.536, 2.079, 11.342], [1.575, 9.208, 14.851], [10.273, 3.472, 13.665], [1.604, 9.049, 18.344], [1.639, 0.138, 19.315], [5.64, 0.364, 14.897], [8.139, 2.548, 16.884], [2.003, 2.622, 12.934], [3.718, 5.452, 15.284], [8.452, 4.304, 17.384], [6.241, 6.664, 13.453], [5.781, 8.22, 14.462]]}, "notes_on_the_results": {"known_limit": "Where our DFT code holds a lanthanide's 4f shell in the core, it uses pslibrary's PAW files with an added f projector. That projector was set by agreement with VASP, so a repeat in VASP isn't wholly independent. "}, "run_times": ["melt and quench of 2 cells with the learned potential PET-MAD, 64 runs (167 atoms): 1,998 to 6,622 s each on 4 vCPUs (AMD EPYC, Intel Xeon).", "r²SCAN relaxation in our DFT code, 128 runs (167 atoms): 124 to 1,223 s each on 16 vCPUs (AMD EPYC, Intel Xeon).", "HSE06 single point in our DFT code, 4 runs (167 atoms): 518 to 1,206 s each on 16 vCPUs (AMD EPYC, Intel Xeon)."]}